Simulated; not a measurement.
{"formula": "Hg2ZnS3", "space_group": "Cmc2_1", "property": "point defect", "of": {"defect": "Hg vacancy"}, "method": {"name": "HSE06 supercell at one k-point, with the atoms held where r²SCAN left them after a search in PBEsol, and corrected for its size", "program": "VASP 6.6.1, with our DFT code for the band gap and the permittivities, and pydefect 0.10.1 for the correction", "known_error": "This sort of defect wasn't checked systematically, but donors' levels deeper than 0.1 eV were 0.3 eV from measured ones on average, and anion vacancies' 0.5 eV."}, "notes": ["Charges from +4 to −2 were calculated, in a supercell of 48 atoms whose images lie 9.7 Å apart. There, at one mean-value k-point, away from Γ, VASP relaxed 51 defect structures with PBEsol, and then, with r²SCAN, the best at each charge that the defect held. A relaxation stops, often at its first step in the second functional, once it is predicted to gain under 4 meV more in the first or 8 meV in the second, and that gain is counted. One that runs out of steps may have up to 50 meV left. The size correction (after Kumagai and Oba) uses a static permittivity of 15.1 to 16.4 by axis.", "At a charge of 0 or above, the vacancy's holes can bond the anions around it in many ways. So further starting structures brought those anions together, or moved one towards the empty site. The most promising new structures, if any, were also relaxed in r²SCAN, and count where it finds them clearly lower. A still lower one isn't ruled out.", "Only the nearest neighbours are listed, so longer bonds may be left out."], "caution": "The crystal's structure or ground state is in some doubt; see the notes after the results.", "structure": {"cell": {"a": 12.163, "b": 7.035, "c": 6.626}, "sites": [["Hg", "8b", 0.1621, 0.1712, 0], ["Zn", "4a", 0, 0.3397, 0.4985], ["S", "4a", 0, 0.3579, 0.8524], ["S", "8b", 0.1558, 0.1774, 0.3876]], "relaxed_in": "r²SCAN", "starting_structure": "a calculated one from the Alexandria database"}, "values": {"host_band_gap_eV": 1.26, "stable_charges": [4, 2, -2], "further_charges_may_be_stable": true, "transition_levels": [{"charges": "+4/+2", "above_valence_band_eV": 0.38, "below_conduction_band_eV": 0.88}, {"charges": "+2/-2", "above_valence_band_eV": 0.7, "below_conduction_band_eV": 0.56}]}, "ground_state": {"method": "r²SCAN", "program": "our DFT code", "energy_above_hull_meV_per_atom": 27, "magnetic_order": "none"}, "notes_on_the_results": {"notes": ["VASP then ran HSE06 on seven of the defect's structures and on the perfect cell, with the atoms held. Those are the states that were stable in r²SCAN or might become so, and the hybrid hasn't tested any other charge. The valence-band top is the perfect cell's highest level, moved by r²SCAN's step from its k-point to the true top, and the gap of 1.3 eV is HSE06's by our DFT code. These values leave out spin–orbit coupling, which narrows the ground state's gap by 0.02 eV.", "As the Fermi level rises through the gap, the defect's charge goes from +4 to +2, then −2. (+4/+2) lies 0.38 eV above the valence-band top and 0.88 eV below the conduction-band bottom. It takes more than one electron at once, and there the charge +3 lies at most 0.38 eV higher (which is what a free hole adds to the charge of +2), so the size of any negative U isn't known. (+2/−2) lies 0.70 eV above the valence-band top and 0.56 eV below the conduction-band bottom. It takes more than one electron at once (negative U), and there the charge +1 lies 0.42 eV higher, 0 lies 0.02 eV higher and −1 lies 0.42 eV higher.", "Counting from the valence-band top, the study from r²SCAN's energies, in the same gap, has (+4/+2) at 0.28 eV; (+2/−2) at 0.58 eV.", "At a charge of −2, its 4 nearest S (at first 2.57 Å away) move about 0.2 Å inwards. At a charge of +2, one S atom nearby moves 2.5 Å, into the empty site, and then has 2 S at 2.05 to 2.10 Å. At a charge of +4, one S atom nearby moves 2.2 Å, into the empty site, and then has 2 S at 1.97 to 2.12 Å, while one other S atom moves 2.2 Å towards the site, and 4 atoms have between them formed 3 S–S bonds of 1.97 to 2.13 Å.", "The remaining notes are on the crystal's structure and ground state.", "Without spin–orbit coupling, a narrow gap in r²SCAN of a compound of Sb, Te, Hg or Tl can be too wide as well as too narrow."]}, "run_times": {"this_property": ["Our DFT code, r²SCAN single point (12 atoms, 36 k-points): 11 s on 4 vCPUs (AMD EPYC).", "Our DFT code, HSE06 single point (12 atoms, 64 k-points): 1.7 min on 16 vCPUs (AMD EPYC).", "Our DFT code, r²SCAN single point with band energies (12 atoms, 64 k-points, bands at 4 k-points): 15 s on 4 vCPUs (AMD EPYC).", "Our DFT code, r²SCAN DFPT Γ-point phonons, permittivity and Born charges with their ground state (12 atoms, 126 k-points, further k-points of its own for the field's response): 1.8 min on 16 vCPUs (AMD EPYC).", "pydefect, finite-size charge corrections, 61 runs: 2 to 6 s each on 4 vCPUs, summing to 3.1 min.", "Its runs, timed or not, include those on the perfect crystal, and the semilocal search for the defect's structures."]}}